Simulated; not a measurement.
{"formula": "NiTi2O5", "space_group": "C2/c", "property": "altermagnetism and spin splitting", "method": {"name": "r²SCAN+U (U = 2.4 eV on Ni and 1.4 eV on Ti)", "program": "dft", "known_error": "Its classing of a given order agreed with a second analysis for all 137 antiferromagnets in our tests, so it is as sure as the calculated order and structure."}, "notes": ["In the calculated order, spins are opposed in all of the Ni–Ni pairs at 3.51 Å and in none at 5.07 Å. The real crystal's pattern can be another.", "The remaining notes are on the crystal's structure and ground state.", "In our tests on oxides of divalent Mn or Ni, the gap in r²SCAN with a U was mostly too narrow, by up to 1.8 eV.", "r²SCAN+U can choose the wrong magnetic order, or give one to a crystal that really has none."], "values": {"is_altermagnet": false, "largest_spin_moment_within_a_sphere_μB": 1.69, "best_other_order_less_best_altermagnet_meV_per_magnetic_atom": -0.8}, "structure": {"cell": {"a": 10.058, "b": 5.075, "c": 7.018, "beta": 110.77}, "sites": [["Ni", "4a", 0, 0, 0], ["Ti", "8f", 0.1339, 0.4853, 0.2213], ["O", "4e", 0, 0.2134, 0.25], ["O", "8f", 0.0857, 0.3525, 0.945], ["O", "8f", 0.1933, 0.1705, 0.6623]], "relaxed_in": "r²SCAN+U (U = 2.4 eV on Ni and 1.4 eV on Ti)", "starting_structure": "a calculated one from the Open Quantum Materials Database"}, "ground_state": {"method": "r²SCAN+U", "program": "dft", "energy_above_hull_meV_per_atom": 18, "magnetic_order": "antiferromagnetic"}, "notes_on_the_results": {"notes": ["It isn't an altermagnet, since a translation takes one spin's atoms to the other's, which makes the two spins' bands the same at every k-point. Of the orders that were searched, the best altermagnet lies 0.8 meV per Ni higher. That compares the best order of each sort on the structure and k-points of the search's rougher runs, and so leaves out what each gains by relaxing."]}}